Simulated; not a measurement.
{"formula": "La7TcBr12", "space_group": "R-3", "property": "magnetic ground state among collinear orders", "method": {"name": "r²SCAN+rVV10", "program": "dft", "known_error": "On insulators without a U in our tests, it told rightly whether a magnet has a net moment or is an antiferromagnet in 124 of 135, missed measured ordered moments by 0.4 μB on average, and gave an order to 9 of 22 that really have none. Its competing phases and elements may have used any of our builds. Put on one zero, their energies agreed within 0.13 meV per atom in nine of ten, but about one magnetic run in fifty ended in another state."}, "notes": ["The moments are spins alone, and a site's is that within a sphere whose radius is about 0.4 of its atom's shortest bond.", "A label such as La1 counts that element's sites, in the structure's order."], "caution": "Some of these results are doubtful; see the notes after them.", "structure": {"cell": {"a": 15.407, "c": 10.295}, "sites": [["La", "3a", 0, 0, 0], ["La", "18f", 0.0434, 0.1653, 0.3405], ["Tc", "3b", 0, 0, 0.5], ["Br", "18f", 0.0254, 0.5883, 0.1627], ["Br", "18f", 0.0496, 0.1867, 0.8468]], "relaxed_in": "r²SCAN+rVV10", "starting_structure": "a calculated one from the Alexandria database"}, "values": {"magnetic_order": "antiferromagnetic", "kind_of_order_is_decided_in_this_method": true, "net_moment_μB_per_formula_unit": 0.0, "site_moments_μB": {"La1": [0.17, -0.17], "La2": [0.12, -0.12], "Tc": [0.21, -0.21]}, "list_of_orders": [{"order": "the ground state's order (spins opposed in all of the La2–Tc pairs at 2.81 Å, all of the La1–La2 pairs at 4.28 Å, 2/3 of the La2–La2 pairs at 4.63 Å and 2/3 at 6.21 Å)", "energy_meV_per_magnetic_atom": -5.7}, {"order": "parallel spins on La1 and Tc with La2 opposed", "energy_meV_per_magnetic_atom": -3.4}, {"order": "La opposed to Tc (spins opposed in all of the La2–Tc pairs at 2.81 Å, none of the La1–La2 pairs at 4.28 Å, none of the La2–La2 pairs at 4.63 Å and none at 6.21 Å)", "energy_meV_per_magnetic_atom": 0}]}, "ground_state": {"method": "r²SCAN+rVV10", "program": "dft", "energy_above_hull_meV_per_atom": 17}, "notes_on_the_results": {"notes": ["By their coarse meshes of k-points, the list's energies can be several meV off.", "Spins are opposed in all of the La2–Tc pairs at 2.82 Å and in none of the La2–La2 pairs at 3.96 Å. The pairs that Br bridges at over 140° are La–Br–La at 6.20 Å (178°), 2/3 opposed.", "This is the lowest state found from 27 collinear starts. The list's distances and energies, per La or Tc atom, are from rougher runs with fewer k-points, on the structure relaxed from parallel spins. With the two compared states relaxed and with the full k-points, this state lies 2.1 meV per La or Tc atom below the state whose large La and Tc spins are parallel. The list leaves out the state without moments, which lies at +32.", "In r²SCAN+rVV10, a gap as narrow as this crystal's is often half the real one, or less."]}}